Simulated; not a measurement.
{"formula": "Ag3F2", "space_group": "I4/mmm", "property": "optical response and colour of a metal", "method": {"name": "r²SCAN", "program": "dft", "known_error": "In our tests on 21 metals, its reflectance near 633 nm missed the measured one by 4 percentage points in the median, but by 19 to 28 in copper, TiN and AuAl₂, and in an earlier test by 38 in VN."}, "notes": ["The spectrum is that of independent particles, without local fields or spin–orbit coupling. The free electrons' damping isn't calculated, but taken as 0.1 eV. The transitions between bands are smeared by 0.1 eV, and their lifetimes, which would smooth peaks and dips, are left out.", "A reflectance is a flat surface's at normal incidence, and the colour is that of its mirror reflection in daylight. They and ε are means over polarisations. The film is free-standing and has that mean ε, and the sunlight is AM1.5G. The sphere is far smaller than the wavelength, and a value for a range is a mean over photon energy. The dip is the lowest clear local minimum from 390 to 750 nm, and its place is only rough.", "r²SCAN puts the filled d bands of Ag too high, so any transitions from them begin too low, in a true metal by some tenths of an eV.", "The lowest plasmon is taken as the first energy at which ε₁ rises through zero with an ε₂ under 2, or under 5 if that zero is sharp. The strongest peak of energy loss can lie far higher."], "caution": "The crystal's structure or ground state is in some doubt; see the notes after the results.", "structure": {"cell": {"a": 2.915, "c": 16.456}, "sites": [["Ag", "2a", 0, 0, 0], ["Ag", "4e", 0, 0, 0.1892], ["F", "4e", 0, 0, 0.4063]], "relaxed_in": "r²SCAN", "starting_structure": "a calculated one from the Alexandria database"}, "values": {"unscreened_plasma_energy_of_free_electrons_eV": 3.79, "least_unscreened_plasma_energy_over_polarisations_eV": 1.56, "polarisation_of_plasmon_and_onset": "across c", "lowest_plasmon_eV": 1.89, "interband_onset_eV": 2.27, "width_of_clear_window_above_plasmon_eV": 0.39, "reflectance_percent": {"450 nm": 19, "550 nm": 14, "633 nm": 11, "650 nm": 18}, "permittivity_at_633_nm": {"ε1": 3.6, "ε2": 0.5}, "dip_in_reflectance": {"wavelength_nm": 620, "reflectance_percent": 10}, "interband_ε2": {"0.5 eV": 0.0, "0.75 eV": 0.0, "1 eV": 0.0, "1.25 eV": 0.0, "1.5 eV": 0.0, "2 eV": 0.48, "3 eV": 4.7, "5 eV": 2.9}, "colour_CIELAB": {"L*": 44, "a*": -1, "b*": -11, "C*": 11}, "sunlight_absorbed_by_an_opaque_piece_percent": 56, "daylight_through_a_10_nm_film_percent": 78, "width_of_hyperbolic_range_eV": 1.19, "absorption_of_a_small_sphere_in_water_um2_per_um3": {"400 to 700 nm": 9.2, "700 to 1350 nm": 29}, "mean_interband_ε2_from_800_to_2500_nm": 0.0}, "ground_state": {"method": "r²SCAN", "program": "dft", "energy_above_hull_meV_per_atom": 34, "magnetic_order": "none"}, "notes_on_the_results": {"notes": ["The free electrons' plasma energy is 3.79 eV (4.5 across c and 1.6 along c). The plasmon is given for light polarised across c, where the crystal conducts best. With the transitions between bands, the lowest plasmon lies at 1.89 eV, where that polarisation's ε₁ rises through zero and ε₂, with the free electrons' part, is 0.35. By axis, the lowest plasmons are: 1.89 eV across c and 0.60 eV along c.", "Up to 8 eV, the mean ε₂ of the transitions between bands has local peaks of 4.9 at 3.1 eV and 3.0 at 5.2 eV. For light polarised across c, the ε₂ of the transitions between bands first reaches 1 at 2.27 eV. It stays under 1 from the plasmon up to 2.27 eV, which is a clear window of 0.39 eV.", "At 633 nm, by axis, ε is 0.56 + 0.36i across c and 9.7 + 0.79i along c. Depending on the polarisation, it reflects 3% across c and 26% along c, a contrast of 23 points.", "Between 0.5 and 5 eV, a small sphere of it in water absorbs with its most prominent peak at 1.52 eV, where its cross-section for each volume is 188 μm² per μm³ and ε is −3.6 + 0.58i for the polarisation that absorbs most. The sphere's plasmon needs ε₁ near −3.5 and a small ε₂.", "From 0.65 eV to 1.84 eV the crystal is hyperbolic: ε₁ is negative for one polarisation and positive for another, and in both larger in size than ε₂. The loss matters least at 1.15 eV, where ε is −10 + 1.3i across c and 5.2 + 0.16i along c. Its lower end is set by the positive ε₁, and just beyond it ε is 0.83 + 0.91i along c. Its upper end is set by the negative ε₁, and just beyond it ε is −0.31 + 0.35i across c.", "The remaining notes are on the crystal's structure and ground state.", "The crystal's relaxation moved far from the starting structure.", "The crystal's relaxation began in space group C2/m with 5 atoms in the primitive cell, and ended within 0.03 Å of the higher symmetry of space group I4/mmm.", "Another structure of this formula, one from our own calculations in space group C2/m, lies 31 meV per atom below the crystal."]}, "run_times": {"this_property": ["r²SCAN single point with independent-particle optics (5 atoms, 880 k-points, 440-point k-mesh for the optics, 60 bands, k·p interpolation between the k-points): 65 s on 4 vCPUs (AMD EPYC)."]}}